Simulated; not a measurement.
{"formula": "CsAsPo2", "space_group": "R-3m", "property": "effective masses", "method": {"name": "r²SCAN+rVV10 without spin–orbit coupling or phonons, as the bare bands' conductivity masses, averaged over each edge's carriers at 300 K", "program": "The DFT code and BoltzTraP2 26.3.1", "known_error": "In our tests on two lead chalcogenides, of whose gaps spin–orbit coupling takes much, masses without it were about four times the measured ones or more."}, "notes": ["A carrier's mass is the harmonic mean over directions.", "The distance to the next band is the least at one k-point, among the states within 0.1 eV of the edge.", "Coordinates of k are in the reciprocal axes of the conventional cell.", "The remaining notes are on the crystal's structure and ground state.", "Nearly all the compounds of Po from which the hull is built are copies of like elements' compounds, so a missing competing phase is likelier than usual.", "Without spin–orbit coupling, the gap in r²SCAN+rVV10 of a compound of Pb, Bi or Po can be far wider than the real one, as it is in PbTe and Bi₂Te₃.", "With spin–orbit coupling a gap in r²SCAN+rVV10 is usually too narrow, so it needn't be nearer the real one than the gap without."], "caution": "Some of these results are doubtful; see the notes after them.", "structure": {"cell": {"a": 4.388, "c": 27.224}, "sites": [["Cs", "3a", 0, 0, 0], ["As", "3b", 0, 0, 0.5], ["Po", "6c", 0, 0, 0.2263]], "relaxed_in": "r²SCAN+rVV10", "starting_structure": "a guess, made by putting other elements into a structure that a learned potential had relaxed, and scaling its cell"}, "values": {"electron_mass_mₑ": 0.064, "electron_masses_by_direction_mₑ": {"in the ab plane": 0.045, "along c": 0.45}, "electron_density_of_states_mass_mₑ": 0.088, "effective_density_of_conduction_states_at_300_K_per_cm3": 6.6e+17, "conduction_bottom_at": "zone-boundary point k = (0, 0, 1.5)", "distance_to_the_next_conduction_band_eV": 1.51, "hole_mass_mₑ": 0.74, "hole_masses_by_direction_mₑ": {"in the ab plane": 0.53, "along c": 3.2}, "hole_density_of_states_mass_mₑ": 3.3, "effective_density_of_valence_states_at_300_K_per_cm3": 1.5e+20, "valence_top_at": "near k = (0.09, 0.09, 0)", "distance_to_the_next_valence_band_eV": 0.0}, "ground_state": {"method": "r²SCAN+rVV10", "program": "dft", "energy_above_hull_meV_per_atom": 182, "magnetic_order": "none"}, "notes_on_the_results": {"notes": ["Spin–orbit coupling, which is left out, takes much of HSE06's gap, so the real masses may be far from these, and even several times lighter.", "With spin–orbit coupling HSE06 leaves little or no gap, so the real crystal may be a semimetal without these band edges.", "The remaining notes are on the crystal's structure and ground state.", "Another structure of this formula, one built by analogy with a form of CsAsTe₂, in space group P2_1/c, lies 83 meV per atom below the crystal."]}, "run_times": {"this_property": ["r²SCAN+rVV10 single point with band energies, 2 runs (4 atoms, 196 k-points): 20 s (bands at 1 k-point) and 23 s (bands at 49 k-points) on 4 vCPUs (Intel Xeon).", "r²SCAN+rVV10 single point with band energies, 5 runs (4 atoms, 196 k-points): from 10 s (bands at 286 k-points) to 13 s (bands at 320 k-points) on 16 vCPUs (Intel Xeon), summing to 61 s.", "BoltzTraP2, band interpolation and Boltzmann transport (4 atoms, 3 bands, 809 irreducible k-points): 45 s on 4 vCPUs (AMD EPYC).", "Together these used 22 vCPU-minutes."]}}